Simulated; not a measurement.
{"title": "Selective deposition: binding and first reactions of MoO₂Cl₂ [dichlorodioxomolybdenum] on amorphous WO₃ with 4.1 OH per nm² (a model of tungsten's native oxide)", "notation": "A star marks what is bound to the surface.", "series": [{"series": "Selective deposition: MoO₂Cl₂ [dichlorodioxomolybdenum] on each surface", "what_changes": "the surface"}, {"series": "Selective deposition: each precursor on amorphous WO₃ with 4.1 OH per nm² (a model of tungsten's native oxide)", "what_changes": "the precursor"}], "method": {"slab": "The slab is a free film of fixed area, which a learned potential quenched from the melt, gave three split water molecules on top, and annealed. r²SCAN+rVV10 then relaxed it, and found no lower form in three anneals of 2 ps from 700 K. Its lower part is held, and its back is bare. For this record DFT relaxed all but the 41 held atoms of the slab's 105 (W₂₄H₆O₇₅), in a periodic cell of 13.00 by 13.00 Å at 120° (1.46 nm²) that is 30 Å high.", "dft": "Plane-wave PAW DFT, with a cutoff of 540 eV (around which the plane waves fade out), the Γ point alone, Gaussian smearing of 0.01 eV and a dipole correction. Each gas is one molecule in a box, at the same cutoff. Structures were converged on r²SCAN+rVV10's own forces, to 0.03 eV/Å unless a doubt says otherwise, by our optimiser, in which a learned potential only chooses the next point. Each energy is then a single point with a search for lower electronic states, magnetic ones included. The values in HSE06-D3(BJ), optB88-vdW, rev-vdW-DF2 and ωB97M-V are such single points on r²SCAN+rVV10's structures, and not those methods' own minima or saddles.", "search_for_poses": "Poses of the whole molecule were proposed by the learned potential PET-MAD-S 1.6.0 and another learned potential, from 208 starts and by brief heating. DFT relaxed 6 of the lowest. The bound state is the lowest that stayed whole, of those and of the reactions' own starts, and a lower one may exist.", "search_for_reactions": "The sorts of reaction were chosen by rule, from the molecule's groups and the face's sites. Each was searched with the potential PET-MAD (PET-MAD-S 1.6, learned from r²SCAN without spin), with D3(BJ) added, from many docked starts at a few sites of each kind and from the lowest poses, by climbing from half-made bonds and by driving them. A second search with a learned potential proposed further paths. DFT followed the likeliest paths of the likeliest sorts, going by their tops and by how firmly their products are held. A product is its own path's, and a lower one may lie at another site. A saddle has a negative curvature in DFT, and was followed down on both sides. No barrier was searched for between the gas, the bound state and a path's own start, unless its outcome or doubts say so. A lower path, or another reaction altogether, may exist.", "warnings": "The optimiser's points go through the program's interface for dynamics, which can warn of a trajectory's energy whenever the search jumps to an unrelated structure. A real change of electronic state at a given structure shows against its single point, and is then listed as a doubt.", "states": "All of these are r²SCAN+rVV10's, unless a key names another method. An atom's number is its place in the cell, and a bonded neighbour is any atom within about 1.3 times the sum of the covalent radii, which at a saddle can be a mere contact. Energies count from the surface before the step, with any arriving gas far away. An imaginary wavenumber is from DFT's curvature along a direction that the optimiser's model gave, so its size is a lower limit. A slab's gap and edges are those of the whole thin slab at its k-points, surface states and underside included, so they aren't the material's own. Where a molecule has no bound empty level, its LUMO is a state of its box. The dipole is the whole cell's, and is positive where its positive end is on top. Lists of vibrations hold the other atoms still, and so can give a smaller imaginary one. Positions are those of the molecule and the atoms that hold it, with the vacuum along +z."}, "known_errors": ["This method's transition states missed our check against measurements: r²SCAN+rVV10 put 18 of 19, mostly of small molecules on silicon and metals, lower against the gas than experiments do, and was off by 0.38 eV on average (76% of their mean size, or 3.7 decades in a rate at 250 °C), and rev-vdW-DF2 by 0.30 eV (59%). A second check judged r²SCAN+rVV10's mean errors by pass marks that we fixed beforehand. Its measurements are mostly of small molecules, and its desorptions mostly of weakly bound ones, near 200 K. The 55 free-energy barriers to desorption from metals were 22% off, mostly too high, which passes, but is no better than guessing one value for all (rev-vdW-DF2 was 30% off, mostly too low, and misses). Without Au and Ag r²SCAN+rVV10's error is 32%, which would miss. The 31 on bare oxides and graphite were 18% off, which passes (rev-vdW-DF2 was 29% off, and misses). The 20 prefactors of desorption were 1.5 decades off, mostly too high, which only just passes, but is no better than guessing one value for all. The 16 free-energy barriers to a first reaction on metals were 26% off, mostly too low, which misses (rev-vdW-DF2 was 26% off, mostly too low, and misses). The 14 free-energy barriers to a layer's decomposition on metals were 51% off, mostly too high, which misses, and is no better than guessing one value for all (rev-vdW-DF2 was 50% off, and misses). The worst was four times too high, in a perfect layer that left its fragments no free site, and 3 more layers gave no value. The 10 chances that a precursor reacts at a collision were 4.2 decades off, too high in 8, which misses, and is no better than guessing one value for all (rev-vdW-DF2 was 4.0 decades off, too high in 8, and misses). About half of those references are our estimates from the dose that saturates a face, whereas the calculation is for its best site. The 12 chances that H₂ or CH₄ reacts at a collision with a metal were 1.6 decades off, too high in 12, which passes (rev-vdW-DF2 was 1.0 decades off, too high in 10, and passes). The 43 full layers' densities were 27% off, which misses. On metals the outcome was right for 42 of 43 molecules that react on heating, and 18 of 27 that leave whole, which misses. Another 5 of its slowest cases hadn't ended. No rate was checked for a precursor of Mo, Ru or Hf, on a native oxide, or for any precursor on a layer.", "In r²SCAN+rVV10, 39 bound states moved by 0.02 eV on average (1% of the binding), and by 0.2 eV at most. The tops of 34 fastest reactions moved by 0.11 eV (11% of the barrier): four were lower by 0.1 to 0.5 eV, and three were higher, the worst by 0.8 and 1.2 eV. Once a slower reaction's top fell by 0.5 eV, which made it the fastest. Both searches share their potentials and their rules for sites, so they can miss the same path.", "Outside the rates, energies are electronic ones, extrapolated to no smearing, with no zero-point, thermal or entropy terms and no spin–orbit coupling. They hold for this slab and coverage, and the slab's size wasn't varied for this case.", "The face is one ideal slab, without steps, defects or impurities other than any that its description names, and it carries one such molecule in each cell.", "These are calculated steps on ideal slabs, and no forecast of whether or where a film grows, even where the methods agree. A rule that we built on such steps called 22 of 50 published cases of selective deposition rightly (44%), where always saying “no selectivity” gets 25."], "doubts": ["This is one patch of 1.5 nm² of one glass, whose sites differ from each other and from other patches'. All of its W is W(VI), where a real native oxide has lower oxides and the metal beneath it, which can take or give electrons.", "Some of these results are doubtful; see the notes after them."], "binding": {"value": {"quantity": "adsorption energy, which is negative where it binds. With its sign turned it's the barrier to desorption, if none lies in the way of adsorption", "eV": {"r²SCAN+rVV10": -0.76, "HSE06-D3(BJ)": -0.87, "optB88-vdW": -0.76, "rev-vdW-DF2": -0.54, "ωB97M-V": -0.83}, "agreement": "The slab's 5 methods with dispersion agree on the sign, and span 0.33 eV, or 43% of r²SCAN+rVV10's value."}, "relaxed_poses_above_the_lowest_in_r²SCAN+rVV10_eV": "0.00, 0.00, 0.02, 0.03, 0.03, 0.03. These are the relaxations' own energies, before any search for a lower magnetic state.", "held_by": "1 bond between its Mo and the face's O and 2 hydrogen bonds between its Cl and the face's H", "shortest_distances_Å": {"its Mo to the face's O": 2.43, "its Cl to the face's H": 2.55}, "states": {"the surface alone": {"bonded_neighbours_Å": {"O74": "W29 1.69", "H99": "O4 0.97"}, "bader_charges_e": {"O74": -0.84, "H99": 0.61}, "gap_eV": {"r²SCAN+rVV10": 2.83, "HSE06-D3(BJ)": 3.83}, "band_edges_from_the_vacuum_eV": {"r²SCAN+rVV10": {"highest_filled": -8.19, "lowest_empty": -5.36}, "HSE06-D3(BJ)": {"highest_filled": -8.97, "lowest_empty": -5.14}}, "dipole_e_Å": 0.36}, "the free molecule": {"bonded_neighbours_Å": {"Mo106": "O108 1.68, O107 1.68, Cl110 2.25, Cl109 2.25", "Cl109": "Mo106 2.25"}, "bader_charges_e": {"Mo106": 2.46, "Cl109": -0.48}, "homo_lumo_gap_eV": {"r²SCAN+rVV10": 4.18, "HSE06-D3(BJ)": 5.28}}, "the bound molecule": {"bonded_neighbours_Å": {"O74": "W29 1.72, Mo106 2.43", "H99": "O4 0.97", "Mo106": "O108 1.67, O107 1.68, O74 2.43, Cl110 2.29, Cl109 2.30", "Cl109": "Mo106 2.30"}, "bader_charges_e": {"O74": -0.97, "H99": 0.61, "Mo106": 2.5, "Cl109": -0.51, "sum over the atoms from the gas": 0.0}, "gap_eV": {"r²SCAN+rVV10": 2.81, "HSE06-D3(BJ)": 3.67}, "dipole_e_Å": 0.08}}, "vibrations": {"method": "r²SCAN+rVV10, harmonic, with imaginary wavenumbers written as negative", "moving_atoms": "Cl2MoO3", "zero_point_energy_less_the_reactants_eV": 0.02, "wavenumbers_per_cm": [1033, 996, 921, 420, 411, 350, 294, 275, 261, 207, 176, 132, 93, 81, 60, 52, 41, 29]}, "positions_Å": "O4 5.93 18.47 14.86; W29 1.84 21.08 15.61; O74 2.79 20.79 17.02; H99 5.11 18.03 15.15; Mo106 4.81 19.88 18.01; O107 6.30 19.17 18.33; O108 4.23 20.35 19.51; Cl109 3.69 18.01 17.27; Cl110 5.53 21.71 16.83"}, "notes_on_the_binding": ["HSE06-D3(BJ)'s values are less sure, since the program warned of the surface alone and the bound molecule (dispersion reference change)."], "reactions": [{"sort": "exchange of its Cl with the face's O–H", "equation": "O–H* + MoO₂Cl₂ → O–MoO₂Cl* + HCl", "outcome": "DFT's search first gave a path at whose start a proton had already moved. DFT drove that back, to a minimum at about -0.46 eV in r²SCAN+rVV10, and the saddle on that way is the one given. The rest of the path has a saddle 0.13 eV lower in r²SCAN+rVV10, and any doubts or notes on a saddle are that part's. The other proposed paths weren't followed again. The product has a lower form, which a learned potential found and DFT relaxed, and the way to it wasn't calculated.", "doubts": ["Some of these results are doubtful; see the notes after them."], "values": [{"quantity": "barrier, from the bound molecule to the highest saddle", "eV": {"r²SCAN+rVV10": 0.47, "HSE06-D3(BJ)": 0.55, "optB88-vdW": 0.48, "rev-vdW-DF2": 0.43, "ωB97M-V": 0.62}, "agreement": "The slab's 5 methods with dispersion span 0.19 eV, or 40% of r²SCAN+rVV10's value."}, {"quantity": "energy of the highest saddle, from the reactants apart", "eV": {"r²SCAN+rVV10": -0.29, "HSE06-D3(BJ)": -0.32, "optB88-vdW": -0.28, "rev-vdW-DF2": -0.11, "ωB97M-V": -0.21}, "agreement": "The slab's 5 methods with dispersion agree on the sign, and span 0.21 eV, or 72% of r²SCAN+rVV10's value."}, {"quantity": "reaction energy with all the products on the surface, from the reactants apart", "eV": {"r²SCAN+rVV10": -0.43, "HSE06-D3(BJ)": -0.53, "optB88-vdW": -0.47, "rev-vdW-DF2": -0.27, "ωB97M-V": -0.39}, "agreement": "The slab's 5 methods with dispersion agree on the sign, and span 0.26 eV, or 60% of r²SCAN+rVV10's value."}, {"quantity": "reaction energy with the by-product in the gas, from the reactants apart", "eV": {"r²SCAN+rVV10": 0.01, "HSE06-D3(BJ)": -0.15, "optB88-vdW": -0.04, "rev-vdW-DF2": 0.1, "ωB97M-V": -0.04}, "agreement": "The slab's 5 methods with dispersion disagree on the sign, and span 0.25 eV."}, {"quantity": "the same, with the product in its settled form", "eV": {"r²SCAN+rVV10": -0.16, "HSE06-D3(BJ)": -0.28, "optB88-vdW": -0.15, "rev-vdW-DF2": -0.02, "ωB97M-V": -0.26}, "agreement": "The slab's 5 methods with dispersion agree on the sign, and span 0.26 eV, or 162% of r²SCAN+rVV10's value."}, {"quantity": "desorption energy of the by-product, which includes the surface's relaxation afterwards, with no barrier searched for", "eV": {"r²SCAN+rVV10": 0.44, "HSE06-D3(BJ)": 0.39, "optB88-vdW": 0.43, "rev-vdW-DF2": 0.37, "ωB97M-V": 0.36}, "agreement": "The slab's 5 methods with dispersion agree on the sign, and span 0.08 eV, or 18% of r²SCAN+rVV10's value."}], "notes": ["HSE06-D3(BJ)'s values are less sure, since the program warned of the surface before the step, the path's start, the saddle, the path's end, the surface after the step, the saddle and the settled product (dispersion reference change)."], "states": [{"state": "the saddle", "lengths_Å": {"O97–H101": 1.17, "O100–Mo106": 2.28, "O100–H101": 1.25}, "imaginary_wavenumber_per_cm": 520, "bonded_neighbours_Å": {"O97": "H98 0.97, H101 1.17, W37 2.01", "O100": "H101 1.25, W45 1.86, Mo106 2.28", "H101": "O97 1.17, O100 1.25", "Mo106": "O107 1.67, O108 1.70, O100 2.28, Cl110 2.27, Cl109 2.43"}, "bader_charges_e": {"O97": -1.21, "O100": -1.14, "H101": 0.65, "Mo106": 2.55}, "gap_eV": {"r²SCAN+rVV10": 2.01, "HSE06-D3(BJ)": 2.82}, "dipole_e_Å": -0.3}, {"state": "the path's end", "is": "a minimum", "energy_eV": -0.43, "lengths_Å": {"H98–Cl109": 1.36, "Mo106–O100": 2.01, "O97–H98": 1.54, "Mo106–Cl109": 2.84}, "bonded_neighbours_Å": {"O97": "H101 0.97, W37 1.95", "H98": "Cl109 1.36", "O100": "W45 1.82, Mo106 2.01", "Mo106": "O107 1.67, O108 1.69, O100 2.01, O56 2.39, Cl110 2.30, Cl109 2.84", "Cl109": "H98 1.36, Mo106 2.84"}, "bader_charges_e": {"O97": -1.14, "H98": 0.45, "O100": -1.09, "Mo106": 2.61, "Cl109": -0.44}, "gap_eV": {"r²SCAN+rVV10": 2.49, "HSE06-D3(BJ)": 3.35}, "dipole_e_Å": -0.07, "other_bonds_since_the_reactants": "O56–Mo106 and O97–H101 formed, and O100–H101 parted"}, {"state": "the surface after the step", "is": "a minimum", "lengths_Å": {"Mo106–O100": 1.93}, "bonded_neighbours_Å": {"O97": "H101 0.96, W37 1.88", "O100": "W45 1.87, Mo106 1.93", "Mo106": "O107 1.68, O108 1.68, O100 1.93, O56 2.45, Cl110 2.28"}, "bader_charges_e": {"O97": -1.1, "O100": -1.09, "Mo106": 2.6}, "gap_eV": {"r²SCAN+rVV10": 2.75, "HSE06-D3(BJ)": 3.74}, "band_edges_from_the_vacuum_eV": {"r²SCAN+rVV10": {"highest_filled": -8.44, "lowest_empty": -5.69}, "HSE06-D3(BJ)": {"highest_filled": -9.22, "lowest_empty": -5.48}}, "dipole_e_Å": 0.1, "other_bonds_since_the_reactants": "O56–Mo106 and O97–H101 formed, and O100–H101 parted"}, {"state": "the settled product", "bonded_neighbours_Å": {"O97": "H101 0.97, W37 1.95, Mo106 2.43", "O100": "W45 1.83, Mo106 1.96", "Mo106": "O107 1.67, O108 1.68, O100 1.96, O97 2.43, Cl110 2.32"}, "bader_charges_e": {"O97": -1.19, "O100": -1.09, "Mo106": 2.62}, "gap_eV": {"r²SCAN+rVV10": 2.53, "HSE06-D3(BJ)": 3.44}, "dipole_e_Å": -0.18}], "vibrations_at_its_top": {"method": "r²SCAN+rVV10, harmonic, with imaginary wavenumbers written as negative", "moving_atoms": "H2Cl2MoO4", "zero_point_energy_less_the_reactants_eV": -0.07, "wavenumbers_per_cm": [3680, 1612, 1191, 1024, 956, 905, 746, 660, 574, 500, 413, 385, 319, 299, 288, 255, 220, 214, 183, 162, 140, 94, 77, 73, 41, 36, -447]}, "positions_Å": {"the saddle": "W37 6.83 1.88 14.30; W45 6.14 5.42 15.53; O97 7.01 2.00 16.30; H98 7.58 1.52 16.92; O100 7.22 4.38 16.62; H101 7.12 3.14 16.56; Mo106 8.70 5.06 18.21; O107 7.49 5.76 19.13; O108 9.08 6.22 17.03; Cl109 8.46 2.71 18.80; Cl110 10.55 5.22 19.52", "the surface after the step": "W37 6.79 1.86 14.37; W45 6.11 5.48 15.45; O56 10.01 3.61 16.56; O97 7.10 1.61 16.22; O100 7.45 4.73 16.51; H101 7.43 0.78 16.57; Mo106 8.72 5.23 17.88; O107 7.71 6.17 18.83; O108 9.87 6.31 17.29; Cl110 9.55 3.81 19.46"}, "notes_on_the_results": {"doubts": ["Its top is that of an earlier step, on the one way that DFT traced back from its path's start, and another way might be lower.", "By the path's start, O100–H101 parted too. The energies include that."]}}, {"sort": "addition of the face's O–H to its oxo ligand", "equation": "O–H* + MoO₂Cl₂ → O–MoOCl₂(OH)*", "reacting_bonds": {"where_the_path's_search_began": "at an OH bonded to one W, with that group's own hydrogen", "bonds_to_form": ["H102–O107", "Mo106–O56"], "bonds_to_break": ["O56–H102"]}, "outcome": "One saddle was found on the path.", "values": [{"quantity": "barrier, from the bound molecule to the highest saddle", "eV": {"r²SCAN+rVV10": 0.3, "HSE06-D3(BJ)": 0.3, "optB88-vdW": 0.3, "rev-vdW-DF2": 0.21, "ωB97M-V": 0.58}, "agreement": "The slab's 5 methods with dispersion span 0.37 eV, or 123% of r²SCAN+rVV10's value."}, {"quantity": "energy of the highest saddle, from the reactants apart", "eV": {"r²SCAN+rVV10": -0.46, "HSE06-D3(BJ)": -0.57, "optB88-vdW": -0.46, "rev-vdW-DF2": -0.33, "ωB97M-V": -0.25}, "agreement": "The slab's 5 methods with dispersion agree on the sign, and span 0.32 eV, or 70% of r²SCAN+rVV10's value."}, {"quantity": "reaction energy with all the products on the surface, from the reactants apart", "eV": {"r²SCAN+rVV10": -0.85, "HSE06-D3(BJ)": -0.86, "optB88-vdW": -0.82, "rev-vdW-DF2": -0.65, "ωB97M-V": -0.69}, "agreement": "The slab's 5 methods with dispersion agree on the sign, and span 0.21 eV, or 25% of r²SCAN+rVV10's value."}], "notes": ["HSE06-D3(BJ)'s values are less sure, since the program warned of the surface before the step, the path's start, the saddle and the path's end (dispersion reference change)."], "states": [{"state": "the saddle", "is": "a saddle", "energy_eV": -0.46, "lengths_Å": {"H102–O107": 1.14, "Mo106–O56": 3.12, "O56–H102": 1.27}, "angles_deg": {"O56–H102–O107": 163, "H102–O56–Mo106": 42}, "imaginary_wavenumber_per_cm": 498, "bonded_neighbours_Å": {"O56": "W73 1.76", "H102": "O107 1.14", "Mo106": "O108 1.66, O107 1.77, O55 2.01, Cl109 2.31, Cl110 2.36", "O107": "H102 1.14, Mo106 1.77"}, "bader_charges_e": {"O56": -1.04, "H102": 0.66, "Mo106": 2.59, "O107": -0.93, "sum over the atoms from the gas": -0.01}, "gap_eV": {"r²SCAN+rVV10": 2.62, "HSE06-D3(BJ)": 3.69}, "dipole_e_Å": 0.26, "other_bonds_since_the_reactants": "O55–Mo106 formed"}, {"state": "the path's end", "is": "a minimum", "energy_eV": -0.85, "lengths_Å": {"H102–O107": 0.97, "Mo106–O56": 2.23, "O56–H102": 2.31}, "bonded_neighbours_Å": {"O56": "W73 1.78, Mo106 2.23", "H102": "O107 0.97", "Mo106": "O108 1.66, O107 1.85, O55 2.04, O56 2.23, Cl109 2.31, Cl110 2.37", "O107": "H102 0.97, Mo106 1.85"}, "bader_charges_e": {"O56": -1.06, "H102": 0.64, "Mo106": 2.67, "O107": -1.0, "sum over the atoms from the gas": 0.05}, "gap_eV": {"r²SCAN+rVV10": 2.44, "HSE06-D3(BJ)": 3.48}, "dipole_e_Å": 0.28, "other_bonds_since_the_reactants": "O55–Mo106 formed"}]}, {"sort": "scission of its Mo–Cl bond", "equation": "MoO₂Cl₂ → MoO₂Cl* + Cl*", "reacting_bonds": {"where_the_path's_search_began": "with the molecule's Mo brought to an O atom bonded to one W, and its Cl to a W atom bonded to four O, across the bond between those", "bonds_to_form": ["Mo106–O74", "Cl110–W29"], "bonds_to_break": ["Mo106–Cl110"], "bonds_free_to_break_or_stay": ["O74–W29"]}, "outcome": "One saddle was found on the path.", "doubts": ["Some of these results are doubtful; see the notes after them."], "values": [{"quantity": "barrier, from the bound molecule to the highest saddle", "eV": {"r²SCAN+rVV10": 0.32, "HSE06-D3(BJ)": 0.45, "optB88-vdW": 0.26, "rev-vdW-DF2": 0.27, "ωB97M-V": 0.47}, "agreement": "The slab's 5 methods with dispersion span 0.21 eV, or 66% of r²SCAN+rVV10's value."}, {"quantity": "energy of the highest saddle, from the reactants apart", "eV": {"r²SCAN+rVV10": -0.44, "HSE06-D3(BJ)": -0.42, "optB88-vdW": -0.5, "rev-vdW-DF2": -0.27, "ωB97M-V": -0.36}, "agreement": "The slab's 5 methods with dispersion agree on the sign, and span 0.23 eV, or 52% of r²SCAN+rVV10's value."}, {"quantity": "reaction energy with all the products on the surface, from the reactants apart", "eV": {"r²SCAN+rVV10": -0.58, "HSE06-D3(BJ)": -0.56, "optB88-vdW": -0.61, "rev-vdW-DF2": -0.4, "ωB97M-V": -0.52}, "agreement": "The slab's 5 methods with dispersion agree on the sign, and span 0.21 eV, or 36% of r²SCAN+rVV10's value."}], "notes": ["HSE06-D3(BJ)'s values are less sure, since the program warned of the surface before the step, the path's start, the saddle and the path's end (dispersion reference change)."], "states": [{"state": "the saddle", "is": "a saddle", "energy_eV": -0.44, "lengths_Å": {"Mo106–O74": 1.87, "Cl110–W29": 2.37, "Mo106–Cl110": 3.33, "O74–W29": 1.94}, "angles_deg": {"Cl110–Mo106–O74": 57, "W29–O74–Mo106": 142, "Mo106–Cl110–W29": 76, "O74–W29–Cl110": 80}, "imaginary_wavenumber_per_cm": 16, "bonded_neighbours_Å": {"W29": "O26 1.77, O63 1.78, O18 1.83, O74 1.94, Cl110 2.37", "O74": "Mo106 1.87, W29 1.94", "Mo106": "O108 1.67, O107 1.70, O74 1.87, Cl109 2.27", "Cl110": "W29 2.37"}, "bader_charges_e": {"W29": 3.02, "O74": -1.1, "Mo106": 2.59, "Cl110": -0.56, "sum over the atoms from the gas": -0.05}, "gap_eV": {"r²SCAN+rVV10": 2.53, "HSE06-D3(BJ)": 3.44}, "dipole_e_Å": 0.17}, {"state": "the path's end", "is": "a minimum", "energy_eV": -0.58, "lengths_Å": {"Mo106–O74": 1.84, "Cl110–W29": 2.32, "Mo106–Cl110": 3.62, "O74–W29": 1.96}, "bonded_neighbours_Å": {"W29": "O63 1.74, O18 1.83, O26 1.84, O74 1.96, Cl110 2.32", "O74": "Mo106 1.84, W29 1.96", "Mo106": "O108 1.67, O107 1.70, O74 1.84, Cl109 2.27", "Cl110": "W29 2.32"}, "bader_charges_e": {"W29": 3.0, "O74": -1.09, "Mo106": 2.6, "Cl110": -0.5, "sum over the atoms from the gas": -0.02}, "gap_eV": {"r²SCAN+rVV10": 2.7, "HSE06-D3(BJ)": 3.64}, "dipole_e_Å": 0.25}], "notes_on_the_results": {"doubts": ["At the saddle none of the step's own bonds is clearly forming or breaking: each is either well beyond a bond's length or little changed by the unstable mode, in which Cl110 moves most. So it's either a very loose saddle or that of another motion on the way, such as a group's turning. Values that rest on it are this path's, and a better path may lie lower."]}}], "rates": {"about": "Rates are by transition-state theory, from each named method's energies on r²SCAN+rVV10's structures, with a value for each temperature. The spread is the range of the methods' logarithms. rev-vdW-DF2 and optB88-vdW are close kin, so their agreement shows little. Gases are ideal, with their translation, rigid rotation, symmetry number and spin. Calculated vibrations are r²SCAN+rVV10's harmonic ones, of the whole molecule and of the surface's light atoms that it engages. A small imaginary one counts as real, and any under 50 cm⁻¹ is raised to that. Estimated vibrations come from a rule of ours, which turns a gas's rigid motions into soft vibrations and is fitted to calculated ones, so their prefactors are only typical ones. On 919 calculated states, most of them outside that fit, it misses the free energy's thermal part by 12% on average (about 13-fold in a rate at 280 °C), and by far more with bulky ligands, so it's shifted to match a like calculated state where there is one. Every site is taken to cover 0.2 nm², to match the calculated one, to ignore its neighbours and to trap each molecule that strikes it while it's empty. Desorption follows from that by detailed balance. “At once” marks a constant over kT/h, about 10¹³ s⁻¹, where this theory fails and no spread is given. A reaction's rate is how fast an unreacted site is converted for good, if that were its only reaction. A product can fall back until its by-product leaves, or until a further step uses it up, which is assumed to take a second. Only the time that a site spends unreacted is counted, so a rate can exceed that step's. The rate includes the wait for a molecule, so it can't exceed the collisions, and methods that all reach that limit may still differ on the barrier. Tunnelling, other conformers and a weakly bound molecule's free gliding are left out, so the spread isn't the whole error. These are single steps on an ideal face, and not rates of growth.", "celsius": [150, 250, 350, 450], "gas_pressure_Pa": 10, "log10_collisions_with_a_site_per_second": [4.3, 4.2, 4.2, 4.1], "the_whole_molecule": {"vibrations": "calculated", "entropy_of_adsorption_J_per_mol_K_at_250_C_and_1_bar": -171, "desorption": {"log10_prefactor_per_second_at_250_C": 17.0, "arrhenius_activation_energy_eV_at_250_C": {"r²SCAN+rVV10": 0.65, "rev-vdW-DF2": 0.43, "optB88-vdW": 0.65, "HSE06-D3(BJ)": 0.76, "ωB97M-V": 0.72}, "log10_rate_constant_per_second": {"r²SCAN+rVV10": [9.2, 10.7, 11.7, 12.4], "rev-vdW-DF2": [11.8, 12.8, "at once", "at once"], "optB88-vdW": [9.2, 10.7, 11.7, 12.4], "HSE06-D3(BJ)": [7.9, 9.6, 10.8, 11.6], "ωB97M-V": [8.4, 10.0, 11.1, 11.9], "spread": [3.9, 3.2, null, null]}}, "log10_share_of_sites_taken_if_it_did_not_react": {"r²SCAN+rVV10": [-5.0, -6.5, -7.5, -8.2], "rev-vdW-DF2": [-7.5, -8.6, -9.3, -9.8], "optB88-vdW": [-4.9, -6.5, -7.5, -8.2], "HSE06-D3(BJ)": [-3.6, -5.4, -6.6, -7.4], "ωB97M-V": [-4.1, -5.8, -7.0, -7.8], "spread": [3.9, 3.2, 2.7, 2.4]}}, "reactions": [{"equation": "O–H* + MoO₂Cl₂ → O–MoO₂Cl* + HCl", "vibrations": "calculated", "over_its_transition_state_from_the_bound_molecule": {"log10_prefactor_per_second_at_250_C": 12.0, "arrhenius_activation_energy_eV_at_250_C": {"r²SCAN+rVV10": 0.37, "rev-vdW-DF2": 0.33, "optB88-vdW": 0.39, "HSE06-D3(BJ)": 0.45, "ωB97M-V": 0.52}, "log10_rate_constant_per_second": {"r²SCAN+rVV10": [7.6, 8.5, 9.1, 9.5], "rev-vdW-DF2": [8.1, 8.8, 9.3, 9.7], "optB88-vdW": [7.4, 8.3, 8.9, 9.4], "HSE06-D3(BJ)": [6.6, 7.7, 8.4, 8.9], "ωB97M-V": [5.8, 7.0, 7.8, 8.4], "spread": [2.3, 1.8, 1.5, 1.3]}}, "log10_reverse_rate_constant_per_second": {"r²SCAN+rVV10": [10.9, 11.1, 11.3, 11.4], "rev-vdW-DF2": [10.6, 10.9, 11.1, 11.3], "optB88-vdW": [10.2, 10.6, 10.9, 11.1], "HSE06-D3(BJ)": [10.0, 10.5, 10.8, 11.0], "ωB97M-V": [10.3, 10.7, 11.0, 11.1], "spread": [0.9, 0.6, 0.5, 0.4]}, "desorption_of_its_by_product": {"log10_prefactor_per_second_at_250_C": 15.9, "arrhenius_activation_energy_eV_at_250_C": {"r²SCAN+rVV10": 0.38, "rev-vdW-DF2": 0.31, "optB88-vdW": 0.36, "HSE06-D3(BJ)": 0.32}, "log10_rate_constant_per_second": {"r²SCAN+rVV10": [11.4, 12.3, 12.9, "at once"], "rev-vdW-DF2": [12.3, 13.0, "at once", "at once"], "optB88-vdW": [11.6, 12.4, 13.0, "at once"], "HSE06-D3(BJ)": [12.1, 12.8, "at once", "at once"], "ωB97M-V": [12.4, "at once", "at once", "at once"], "spread": [1.0, null, null, null]}}, "log10_chance_that_a_colliding_molecule_reacts_before_it_leaves": {"r²SCAN+rVV10": [-1.7, -2.3, -2.7, -2.9], "rev-vdW-DF2": [-3.7, -4.0, -4.1, -4.2], "optB88-vdW": [-1.8, -2.4, -2.8, -3.0], "HSE06-D3(BJ)": [-1.2, -1.9, -2.4, -2.7], "ωB97M-V": [-2.6, -3.1, -3.3, -3.5], "spread": [2.5, 2.1, 1.7, 1.5]}, "log10_rate_per_site_per_second_if_it_were_the_only_reaction": {"r²SCAN+rVV10": [2.6, 1.9, 1.5, 1.2], "rev-vdW-DF2": [0.5, 0.2, 0.1, 0.0], "optB88-vdW": [2.5, 1.8, 1.4, 1.1], "HSE06-D3(BJ)": [3.0, 2.3, 1.8, 1.4], "ωB97M-V": [1.7, 1.2, 0.8, 0.6], "spread": [2.5, 2.1, 1.7, 1.4]}}, {"equation": "O–H* + MoO₂Cl₂ → O–MoOCl₂(OH)*", "note": "By r²SCAN+rVV10 at 150 °C its product mostly falls back, so its rate rests on the assumed further step, and would be higher if that is quicker.", "vibrations": "calculated and estimated", "over_its_transition_state_from_the_bound_molecule": {"log10_prefactor_per_second_at_250_C": 12.1, "log10_rate_constant_per_second": {"r²SCAN+rVV10": [9.9, 10.3, 10.6, 10.8], "rev-vdW-DF2": [10.9, 11.1, 11.3, 11.4], "optB88-vdW": [9.8, 10.2, 10.5, 10.8], "HSE06-D3(BJ)": [9.8, 10.2, 10.6, 10.8], "ωB97M-V": [6.5, 7.6, 8.3, 8.9], "spread": [4.4, 3.5, 3.0, 2.5]}}, "log10_rate_per_site_per_second_if_it_were_the_only_reaction": {"r²SCAN+rVV10": [-3.6, -5.6, -6.9, -7.9], "rev-vdW-DF2": [-6.1, -7.6, -8.6, -9.3], "optB88-vdW": [-4.0, -5.9, -7.2, -8.1], "HSE06-D3(BJ)": [-3.6, -5.5, -6.9, -7.8], "ωB97M-V": [-5.5, -7.1, -8.2, -9.0], "spread": [2.5, 2.1, 1.7, 1.5]}}, {"equation": "MoO₂Cl₂ → MoO₂Cl* + Cl*", "note": "By r²SCAN+rVV10 at 150 °C its product mostly falls back, so its rate rests on the assumed further step, and would be higher if that is quicker.", "vibrations": "calculated and estimated", "over_its_transition_state_from_the_bound_molecule": {"log10_prefactor_per_second_at_250_C": 12.1, "log10_rate_constant_per_second": {"r²SCAN+rVV10": [9.0, 9.6, 10.0, 10.3], "rev-vdW-DF2": [9.6, 10.1, 10.4, 10.6], "optB88-vdW": [9.7, 10.2, 10.5, 10.7], "HSE06-D3(BJ)": [7.4, 8.3, 8.9, 9.4], "ωB97M-V": [7.2, 8.2, 8.8, 9.3], "spread": [2.5, 2.0, 1.7, 1.4]}}, "log10_rate_per_site_per_second_if_it_were_the_only_reaction": {"r²SCAN+rVV10": [-6.9, -8.2, -9.1, -9.8], "rev-vdW-DF2": [-9.1, -10.0, -10.6, -11.1], "optB88-vdW": [-6.6, -8.0, -8.9, -9.6], "HSE06-D3(BJ)": [-7.1, -8.4, -9.3, -9.9], "ωB97M-V": [-7.6, -8.8, -9.6, -10.2], "spread": [2.5, 2.0, 1.7, 1.5]}}]}, "notes_on_the_results": {"doubts": ["D3's coefficients for W switch near these structures, by a step of about 0.13 eV for each such atom, so HSE06-D3(BJ)'s values are less sure."]}, "run_times": ["placing of the adsorbate's starts, by geometry alone: 3 s on 4 vCPUs (AMD EPYC).", "relaxations with a learned potential, and not DFT, 2 runs (110 atoms): 2 to 25 s each on one shared H100.", "anneals by molecular dynamics, and relaxations with a learned potential, and not DFT, 4 runs (108 to 110 atoms): 36 to 91 s each on one shared H100.", "search for poses with the learned potential PET-MAD-S 1.6.0 and D3 (110 atoms): 962 s on 16 vCPUs (Intel Xeon).", "r²SCAN+rVV10 relaxation, with the learned potential PET-MAD choosing the steps, 13 runs (105 to 110 atoms): 40 to 545 s each on 16 vCPUs (AMD EPYC).", "r²SCAN+rVV10 single point, with a search for lower electronic states, 18 runs (105 to 110 atoms): 77 to 444 s each on 16 vCPUs (AMD EPYC, Intel Xeon).", "r²SCAN+rVV10 relaxation of a molecule in the DFT code, with the learned potential PET-MAD choosing the steps, 2 runs (2 to 5 atoms): 20 to 22 s each on 8 vCPUs (AMD EPYC).", "r²SCAN+rVV10 single point of a molecule in the DFT code, with a search for lower electronic states, 2 runs (2 to 5 atoms): 21 to 33 s each on 8 vCPUs (AMD EPYC).", "search for the step's paths with the learned potential PET-MAD and D3(BJ), 3 runs (110 atoms): 2,521 to 4,807 s each on 16 vCPUs (AMD EPYC, Intel Xeon).", "first guesses at the step's saddles with the learned potential PET-MAD and D3(BJ), 3 runs (110 atoms): 333 to 483 s each on 16 vCPUs (AMD EPYC).", "searches for saddles and their ends with a learned potential, and not DFT, 9 runs (110 atoms): 27 to 201 s each on one shared H100.", "turning groups about their bonds, with no energies, 3 runs: 2 to 3 s each on 4 vCPUs (Intel Xeon).", "checks of the proposed structures with the learned potential PET-MAD and D3(BJ), 3 runs (110 atoms): 177 to 545 s each on 8 vCPUs (AMD EPYC).", "r²SCAN+rVV10 search for saddles and their ends in the DFT code, with the learned potential PET-MAD choosing the steps, 5 runs (110 atoms): 1,330 to 4,637 s each on 16 vCPUs (AMD EPYC, Intel Xeon).", "rev-vdW-DF2 single point of a molecule in the DFT code, with a search for lower electronic states, 2 runs (2 to 5 atoms): 16 s each on 8 vCPUs (AMD EPYC).", "optB88-vdW single point of a molecule in the DFT code, with a search for lower electronic states, 2 runs (2 to 5 atoms): 15 to 16 s each on 8 vCPUs (AMD EPYC).", "HSE06-D3(BJ) single point of a molecule in the DFT code, with a search for lower electronic states, 2 runs (2 to 5 atoms): 15 to 23 s each on 8 vCPUs (AMD EPYC).", "ωB97M-V single point of a molecule in the DFT code, with a search for lower electronic states, 2 runs (2 to 5 atoms): 38 to 43 s each on 8 vCPUs (AMD EPYC).", "rev-vdW-DF2 single point, with a search for lower electronic states, 4 runs (105 to 110 atoms): 42 to 92 s each on 16 vCPUs (AMD EPYC, Intel Xeon).", "optB88-vdW single point, with a search for lower electronic states, 4 runs (105 to 110 atoms): 60 to 143 s each on 16 vCPUs (AMD EPYC, Intel Xeon).", "HSE06-D3(BJ) single point, with a search for lower electronic states, 3 runs (105 to 110 atoms): 18 to 22 s each on one H200.", "ωB97M-V single point, with a search for lower electronic states, 3 runs (105 to 110 atoms): 41 to 59 s each on one H200.", "rev-vdW-DF2 single points on 3 structures in the DFT code, with a search for lower electronic states, 2 runs (110 atoms): 128 to 135 s each on 16 vCPUs (AMD EPYC).", "optB88-vdW single points on 3 structures in the DFT code, with a search for lower electronic states, 2 runs (110 atoms): 130 to 184 s each on 16 vCPUs (AMD EPYC).", "HSE06-D3(BJ) single points on 3 structures in the DFT code, with a search for lower electronic states, 2 runs (110 atoms): 60 to 64 s each on one H200.", "ωB97M-V single points on 3 structures in the DFT code, with a search for lower electronic states, 2 runs (110 atoms): 167 to 185 s each on one H200.", "rev-vdW-DF2 single points on 4 structures in the DFT code, with a search for lower electronic states (110 atoms): 188 s on 16 vCPUs (AMD EPYC).", "optB88-vdW single points on 4 structures in the DFT code, with a search for lower electronic states (110 atoms): 185 s on 16 vCPUs (AMD EPYC).", "HSE06-D3(BJ) single points on 4 structures in the DFT code, with a search for lower electronic states (110 atoms): 88 s on one H200.", "ωB97M-V single points on 4 structures in the DFT code, with a search for lower electronic states (110 atoms): 225 s on one H200.", "r²SCAN+rVV10 force constants by finite differences in the DFT code, 8 runs (105 to 110 atoms): 70 to 908 s each on 16 vCPUs (AMD EPYC).", "r²SCAN+rVV10 force constants by finite differences in the DFT code, 2 runs (2 to 5 atoms): 41 to 143 s each on 8 vCPUs (AMD EPYC).", "HSE06-D3(BJ) single point, with a search for lower electronic states (110 atoms): 421 s on 16 vCPUs (AMD EPYC).", "ωB97M-V single point, with a search for lower electronic states (110 atoms): 4,025 s on 16 vCPUs (Intel Xeon)."]}